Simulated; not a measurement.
{"material": "amorphous Sn₅₈Zr₂₆In₁₆ oxide", "family": "amorphous oxide semiconductors", "design": {"base": "Sn", "second": "Zr", "second_percent": 26, "third": "In", "third_percent": 16, "fourth": null, "fourth_percent": 0}, "nominal_atomic_percent": {"In": 5.48, "O": 65.75, "Sn": 19.86, "Zr": 8.9}, "method": "One cell of this glass, which learned potentials quenched from the melt and DFT then relaxed. One cell's values scatter about the glass's. Springs kept the hot anions from pairing. So fast a quench leaves more disorder than a real glass has, and the composition may really crystallise or unmix. VASP then calculated the cells in r²SCAN+rVV10 at one k-point, without spin. A cell counts as relaxed if no force is over 0.15 eV/Å. A learned potential proposes how the ions follow a strain or a field, and directions in which it slides are pinned. That can leave one cell's modulus a fifth too high. The moduli are Voigt's averages, an upper bound. Neighbours are counted within 1.32 times the cation's usual distance to its three nearest anions, and their means are over the cations. The mean bond length averages each kind of bond's median. The formation energy is from the elements' crystals and molecules, whose runs had their own cutoff and k-meshes, with no correction. The electrons' responses are plain r²SCAN's. ε∞ is from our DFT code, by perturbation theory on a 3×3×3 mesh, with the cells as VASP had relaxed them. The ions' part of κ is VASP's, with Born charges from a finite field at one k-point. The spectrum is VASP's, of independent electrons on a 3×3×3 mesh, with the empty bands raised by HSE06's shift. Tauc's line is fitted where α is 30,000 to 200,000 per cm, and no gap is given where it ends well below the cells' lowest transitions. The index is at 633 nm, from our DFT code's ε∞, with that spectrum's dispersion.", "check_against_measurements": {"summary": "Against measurements on dense films and bulk glasses of oxides and oxynitrides, this method's mean error, and its root-mean-square error in a change, were: density 1% low and 5% (45 cases); Young's modulus 18% low and 21% (29 cases); index 1% high and 3% (34 cases); dielectric constant κ 3% low and 37% (76 cases); Tauc gap 13% low and 23% (31 cases, and 1 with no value). Over amorphous materials of all sorts, they were 1% high and 2% for 50 bond lengths, and 1% high and 13% for 53 coordination numbers. No formation energy or thermal conductivity was compared. Those cases had ε∞ from VASP's finite field at one k-point, so the index and κ with our DFT code's ε∞ haven't been compared with measurements.", "properties": {"density": {"bar": "met", "least_change_taken_as_resolved": "12%"}, "Young's modulus": {"bar": "missed, with an error in a change of 21% (23% among films), against a bar of 11% and 64% for predicting no change", "least_change_taken_as_resolved": "26%"}, "refractive index": {"bar": "missed, with an error in a change of 4.1% among films, against a bar of 3.5% and 19% for predicting no change", "least_change_taken_as_resolved": "7%"}, "dielectric constant κ": {"bar": "missed, with an error in a change of 37% (45% among films), against a bar of 15% and 90% for predicting no change", "least_change_taken_as_resolved": "57%"}, "mean bond length": {"bar": "missed, with an error in a change of 2.7% among films, against a bar of 2% and 22% for predicting no change", "least_change_taken_as_resolved": "4%"}, "mean coordination number": {"bar": "missed, with an error in a change of 13% (15% among films), against a bar of 10% and 69% for predicting no change", "least_change_taken_as_resolved": "17%"}}}, "atoms_in_the_cell": {"In": 4, "O": 64, "Sn": 20, "Zr": 9}, "density_g_per_cm3": 6.394, "youngs_modulus_gpa": 149.909, "mean_coordination": 6.091, "mean_bond_length_angstrom": 2.105, "formation_energy_ev_per_atom": -2.281, "static_dielectric_constant": 16.742, "refractive_index": 2.139, "bulk_modulus_gpa": 140.622, "shear_modulus_gpa": 56.684, "electronic_dielectric_constant": 4.404, "hse06_gap_between_levels_at_gamma_ev": 3.169, "failures": [], "structure_from_the_learned_potential": {"cubic_cell_side_angstrom": 10.688, "positions_angstrom": {"In": [[2.116, 3.088, 8.287], [8.21, 0.474, 7.506], [6.266, 10.289, 9.867], [9.758, 3.697, 5.977]], "O": [[2.856, 6.996, 0.484], [0.121, 6.326, 9.79], [1.245, 4.234, 1.613], [9.974, 10.239, 6.637], [6.671, 5.283, 2.575], [5.513, 2.879, 3.412], [6.049, 6.826, 7.033], [3.769, 3.287, 0.902], [1.902, 9.686, 5.523], [1.537, 8.499, 8.229], [1.942, 6.038, 7.37], [5.45, 5.604, 0.273], [10.671, 7.729, 5.176], [6.137, 7.684, 4.138], [0.142, 10.663, 9.199], [6.366, 1.026, 8.321], [4.69, 10.118, 6.112], [8.481, 2.669, 2.714], [4.348, 10.073, 8.609], [8.569, 6.551, 3.069], [8.323, 6.573, 5.902], [5.285, 10.439, 3.56], [2.405, 6.24, 4.832], [6.464, 0.224, 1.106], [9.11, 7.986, 0.932], [6.226, 8.02, 1.358], [2.302, 0.821, 7.801], [3.964, 7.2, 8.742], [3.151, 1.405, 5.415], [9.211, 0.425, 1.107], [5.675, 2.188, 5.899], [8.76, 9.155, 3.954], [9.103, 4.61, 7.802], [3.188, 4.784, 9.142], [3.871, 7.627, 6.214], [5.851, 4.699, 8.23], [7.904, 4.127, 4.95], [6.19, 8.29, 9.322], [2.766, 3.386, 3.517], [0.19, 1.272, 4.469], [0.272, 1.95, 1.92], [3.475, 3.751, 6.708], [1.037, 8.928, 0.015], [5.114, 5.223, 5.131], [8.364, 10.119, 9.386], [3.676, 9.384, 0.297], [8.541, 1.897, 6.018], [2.698, 0.339, 2.628], [7.26, 9.413, 6.628], [0.37, 9.573, 2.586], [3.873, 5.739, 2.691], [0.047, 4.547, 4.132], [8.885, 2.565, 10.248], [7.687, 0.581, 3.536], [9.119, 7.749, 8.037], [6.319, 3.212, 0.54], [4.042, 2.257, 8.994], [0.572, 3.249, 9.707], [8.028, 5.867, 9.832], [9.222, 4.892, 1.047], [3.377, 8.543, 3.399], [0.6, 2.62, 6.865], [1.159, 7.048, 2.47], [1.93, 1.084, 0.08]], "Sn": [[7.713, 6.125, 7.88], [4.744, 7.547, 10.626], [10.111, 3.79, 2.41], [7.152, 5.9, 4.439], [4.947, 3.834, 9.795], [7.669, 1.817, 1.019], [7.19, 2.261, 4.55], [2.345, 2.163, 1.817], [2.017, 6.616, 9.34], [1.9, 5.274, 3.175], [9.735, 4.598, 9.768], [9.003, 8.517, 6.078], [4.252, 6.973, 4.271], [10.586, 1.425, 10.524], [5.115, 4.286, 1.978], [1.716, 7.727, 6.255], [3.504, 10.361, 4.401], [0.961, 0.712, 6.222], [4.15, 3.166, 4.942], [5.371, 8.682, 7.358]], "Zr": [[9.787, 0.368, 3.153], [6.711, 9.491, 2.894], [10.093, 7.809, 2.993], [2.314, 10.124, 9.423], [4.513, 1.121, 7.325], [7.669, 6.442, 1.098], [9.834, 8.761, 9.727], [2.187, 8.825, 1.673], [4.213, 5.635, 7.269]]}}, "structure_relaxed_by_dft": {"cubic_cell_side_angstrom": 10.671, "positions_angstrom": {"In": [[2.107, 3.082, 8.271], [8.217, 0.492, 7.54], [6.232, 10.26, 9.874], [9.748, 3.686, 5.966]], "O": [[2.841, 6.995, 0.495], [0.116, 6.314, 9.779], [1.225, 4.25, 1.608], [9.957, 10.227, 6.617], [6.65, 5.282, 2.559], [5.511, 2.869, 3.411], [6.035, 6.815, 7.02], [3.761, 3.27, 0.894], [1.897, 9.67, 5.502], [1.534, 8.48, 8.225], [1.923, 6.021, 7.355], [5.43, 5.585, 0.268], [10.646, 7.714, 5.172], [6.142, 7.677, 4.119], [0.128, 10.648, 9.155], [6.354, 1.037, 8.335], [4.675, 10.109, 6.101], [8.468, 2.628, 2.692], [4.348, 10.056, 8.592], [8.601, 6.459, 3.044], [8.309, 6.559, 5.885], [5.275, 10.463, 3.55], [2.407, 6.232, 4.829], [6.481, 0.223, 1.126], [9.098, 7.969, 0.943], [6.226, 8.002, 1.354], [2.3, 0.808, 7.776], [3.955, 7.181, 8.731], [3.134, 1.413, 5.405], [9.21, 0.422, 1.095], [5.665, 2.188, 5.897], [8.718, 9.097, 3.938], [9.101, 4.614, 7.776], [3.179, 4.774, 9.127], [3.863, 7.618, 6.205], [5.847, 4.686, 8.208], [7.916, 4.104, 4.901], [6.177, 8.267, 9.305], [2.765, 3.38, 3.494], [0.182, 1.327, 4.46], [0.272, 1.957, 1.907], [3.458, 3.753, 6.691], [1.02, 8.945, 0.028], [5.117, 5.213, 5.123], [8.333, 10.089, 9.398], [3.681, 9.378, 0.296], [8.51, 1.916, 6.063], [2.688, 0.341, 2.62], [7.246, 9.416, 6.634], [0.373, 9.57, 2.594], [3.871, 5.727, 2.685], [0.061, 4.536, 4.144], [8.847, 2.529, 10.147], [7.703, 0.555, 3.609], [9.096, 7.741, 8.016], [6.309, 3.202, 0.534], [4.021, 2.253, 8.988], [0.574, 3.244, 9.701], [8.014, 5.862, 9.811], [9.178, 4.826, 1.019], [3.392, 8.534, 3.389], [0.588, 2.611, 6.877], [1.169, 7.051, 2.479], [1.93, 1.081, 0.068]], "Sn": [[7.706, 6.12, 7.859], [4.735, 7.529, 10.612], [10.081, 3.793, 2.426], [7.155, 5.879, 4.418], [4.937, 3.827, 9.777], [7.668, 1.817, 0.977], [7.183, 2.243, 4.563], [2.339, 2.156, 1.806], [2.012, 6.598, 9.329], [1.899, 5.272, 3.167], [9.716, 4.581, 9.736], [8.977, 8.514, 6.059], [4.256, 6.964, 4.263], [10.564, 1.417, 10.488], [5.101, 4.266, 1.977], [1.704, 7.717, 6.245], [3.503, 10.353, 4.392], [0.953, 0.718, 6.198], [4.14, 3.162, 4.931], [5.37, 8.675, 7.339]], "Zr": [[9.776, 0.39, 3.136], [6.698, 9.479, 2.905], [10.069, 7.796, 2.981], [2.315, 10.112, 9.397], [4.515, 1.129, 7.318], [7.656, 6.42, 1.091], [9.812, 8.74, 9.724], [2.18, 8.825, 1.681], [4.208, 5.63, 7.255]]}}, "run_times": ["r²SCAN response to a field in our DFT code, 4 runs (97 to 102 atoms): 27 to 35 s each on one H100."]}